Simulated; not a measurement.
{"formula": "Cs2NaPa3S8", "space_group": "R3m", "property": "band gap", "method": {"name": "HSE06, without phonons or spin–orbit coupling", "program": "dft", "known_error": "We have no test on such magnets, and in our tests on four magnetic dioxides of actinides HSE06 missed the measured gap by 0.3 eV on average."}, "notes": ["HSE06 with spin–orbit coupling isn't set up here for magnets.", "Spin–orbit coupling, which is left out, splits a partly filled f shell, and may change this gap markedly.", "Coordinates of k are in the reciprocal axes of the conventional cell.", "The remaining notes are on the crystal's structure and ground state.", "Few compounds of Pa have been made, so a missing competing phase is likelier than usual.", "A partly filled 5f shell has several states in r²SCAN, and a calculation can end in one that is up to 0.1 eV per atom above the lowest, with another gap and another ranking of the magnetic orders.", "r²SCAN+rVV10 can give a metal moments that are too large, or that the real one lacks, and can choose the wrong order."], "caution": "The crystal's structure or ground state is in some doubt; see the notes after the results.", "structure": {"cell": {"a": 8.126, "c": 25.367}, "sites": [["Cs", "3a", 0, 0, 0], ["Cs", "3a", 0, 0, 0.352], ["Na", "3a", 0, 0, 0.5086], ["Pa", "9b", 0.1651, 0.8349, 0.8328], ["S", "3a", 0, 0, 0.2209], ["S", "3a", 0, 0, 0.7754], ["S", "9b", 0.1569, 0.8431, 0.1104], ["S", "9b", 0.1802, 0.8198, 0.557]], "relaxed_in": "r²SCAN+rVV10", "starting_structure": "a calculated one from the Alexandria database"}, "values": {"band_gap_eV": 0.28, "gap_type": "direct", "valence_top_at": "zone-boundary point k = (0, 0.5, 1)", "conduction_bottom_at": "zone-boundary point k = (0, 0.5, 1)", "least_direct_gap_eV": 0.28, "band_gap_with_spin_orbit_eV": null, "sizes_of_the_largest_moments_within_atomic_spheres_μB": {"Pa": 0.89}}, "ground_state": {"method": "r²SCAN+rVV10", "program": "dft", "energy_above_hull_meV_per_atom": 75, "band_gap_eV": 0.0, "band_gap_with_spin_orbit_eV": 0.0, "magnetic_order": "ferromagnetic", "kind_of_order_is_decided_in_this_method": false}, "notes_on_the_results": {"notes": ["Both edges belong to the majority spin.", "The conduction bands are as low at the zone-boundary point k = (0.5, 0, 0.5), to within 0.01 eV.", "HSE06 was started in more than one way, since it can stay in whichever state of an open shell it begins with.", "The run that is given began from a filling of the orbitals that a search in PBEsol+U had found, with a U on the d or f orbitals in its semilocal first stage alone.", "It ends 4.1 meV per atom below the state that HSE06 reaches from r²SCAN+rVV10's moments alone, on the same structure.", "The remaining notes are on the crystal's structure and ground state.", "The ground state's moments on protactinium are the spins alone, without the orbital moments that spin–orbit coupling brings. The real moments on protactinium, and their order, may be quite different, or they may vanish.", "The magnetic order is undecided, since an order that lay near or below parallel spins in rougher runs has no final run on this structure.", "A distortion to a lower symmetry strains the crystal by up to 0.6% and shifts atoms by up to 0.05 Å, which is averaged out in the structure that is given.", "The ground state's Fermi level lies about 0.2 eV above a gap of about 2.0 eV, with 2 electrons between them for every 14 atoms. r²SCAN puts the filled 5f levels of protactinium too high and the empty ones too low, which can close a gap, and then makes its magnetic order unreliable.", "Spin–orbit coupling takes the ground state's density of states at the Fermi level from 0.22 to 0.31 per eV per atom."]}, "run_times": {"this_property": ["HSE06 single point with band energies, 3 runs (14 atoms, 36 k-points, spin-polarised): from 13 min to 25 min (both of those: bands at 6 k-points) on 32 vCPUs (Intel Xeon), summing to 59 min.", "PBEsol+U single point, 2 runs (14 atoms, 9 k-points, spin-polarised): 35 s to 4.6 min each on 4 vCPUs (Intel Xeon).", "PBEsol+U search for the lowest filling of the orbitals (14 atoms, 9 k-points, spin-polarised, light settings): 3.3 min on 4 vCPUs (Intel Xeon).", "Together these used 32 vCPU-hours."]}}